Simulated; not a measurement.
{"formula": "Sc4Mg5Zr4", "space_group": "I4/m", "property": "Bader charges", "method": {"name": "r²SCAN, with Bader's analysis of the density", "program": "our DFT code", "known_error": "In our tests on over 100 crystals, our DFT code's and VASP's mean charges of an element differed by 0.01 e in the median, and by about 0.3 e at most, in perchlorates, where our DFT code's match a calculation with all the electrons."}, "notes": ["Sites are numbered by element in the order of the structure's list, and are given only where an element's atoms differ by 0.05 e or more.", "A Bader charge is not an oxidation state: in a salt it's usually smaller, and in an alloy it also counts how the atoms share the space.", "Our own script averages the atoms' charges, and gives any maximum of the density on a bond between two like atoms of a non-metal or metalloid to those atoms.", "Electrons between the atoms, as in an electride, count as an atom's unless the density has a maximum there.", "The remaining notes are on the crystal's structure and ground state.", "r²SCAN can give a metal moments that are too large, or that the real one lacks, and can choose the wrong order."], "caution": "The crystal's structure or ground state is in some doubt; see the notes after the results.", "values": {"mean_charges_e": {"Sc": 0.71, "Mg": 0.11, "Zr": -0.85}, "charges_of_unlike_sites_e": {"Mg1": -0.75, "Mg2": 0.32}, "mean_basin_volumes_Å3": {"Sc": 19.5, "Mg": 20.3, "Zr": 31.5}}, "structure": {"cell": {"a": 13.531, "c": 3.336}, "sites": [["Sc", "8h", 0.1467, 0.248, 0], ["Mg", "2a", 0, 0, 0], ["Mg", "8h", 0.3209, 0.4517, 0], ["Zr", "8h", 0.0503, 0.6249, 0]], "relaxed_in": "r²SCAN", "starting_structure": "a calculated one from the Alexandria database"}, "ground_state": {"method": "r²SCAN", "program": "our DFT code", "energy_above_hull_meV_per_atom": 67, "magnetic_order": "ferromagnetic", "kind_of_order_is_decided_in_this_method": false}, "notes_on_the_results": {"notes": ["The remaining notes are on the crystal's structure and ground state.", "The magnetic order is undecided, since the lowest states are too close to rank with confidence."]}, "run_times": {"this_property": ["Our DFT code, r²SCAN single point with Bader charges (13 atoms, 324 k-points, spin-polarised): 58 s on 16 vCPUs (AMD EPYC)."]}}